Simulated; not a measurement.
{"formula": "BaIrCuAl5", "space_group": "Imm2", "property": "electric field gradients and quadrupole couplings", "method": {"name": "r²SCAN", "program": "dft", "known_error": "These runs use's own PAW data, which differ from the ground state's."}, "notes": ["The gradients are for atoms at rest. Vzz is the tensor's principal value of largest size. A coupling is the size of eQVzz/h, for the isotope's tabulated quadrupole moment Q (Stone, IAEA, INDC(NDS)-0833, 2021). A site's number counts its element's sites in the structure's order.", "Spin–orbit coupling is left out, which can move the gradients at and beside Ir. In our tests it moved some heavy elements' by next to nothing, and Bi's in Bi₂Se₃ by over half.", "At Ba, Cu, Al1, Al2 and Al3, a coarser mesh of k-points may change the gradient by up to a quarter, or by 0.04 × 10²¹ V/m² where it is small."], "caution": "Some of these results are doubtful; see the notes after them.", "values": {"sites": {"Ba": {"Vzz_1e21_V_per_m2": 10.0, "asymmetry": 0.55, "isotope": "137Ba", "quadrupole_coupling_size_MHz": 57.3, "highest_NQR_line_MHz": 30.0}, "Ir": {"Vzz_1e21_V_per_m2": -4.02, "asymmetry": 0.47, "Vzz_axis": "along b", "isotope": "191Ir", "quadrupole_coupling_size_MHz": 79.3, "highest_NQR_line_MHz": 41.0}, "Cu": {"Vzz_1e21_V_per_m2": 0.82, "asymmetry": 0.53, "isotope": "63Cu", "quadrupole_coupling_size_MHz": 4.36, "highest_NQR_line_MHz": 2.28}, "Al1": {"Vzz_1e21_V_per_m2": -5.66, "asymmetry": 0.04, "isotope": "27Al", "quadrupole_coupling_size_MHz": 20.1, "highest_NQR_line_MHz": 6.02}, "Al2": {"Vzz_1e21_V_per_m2": 3.23, "asymmetry": 0.07, "isotope": "27Al", "quadrupole_coupling_size_MHz": 11.5, "highest_NQR_line_MHz": 3.43}, "Al3": {"Vzz_1e21_V_per_m2": -2.41, "asymmetry": 0.58, "isotope": "27Al", "quadrupole_coupling_size_MHz": 8.53, "highest_NQR_line_MHz": 2.42}}}, "structure": {"cell": {"a": 4.126, "b": 7.247, "c": 10.328}, "sites": [["Ba", "2a", 0, 0, 0], ["Ir", "2b", 0, 0.5, 0.2216], ["Cu", "2b", 0, 0.5, 0.7632], ["Al", "2b", 0, 0.5, 0.9904], ["Al", "4d", 0, 0.1862, 0.6634], ["Al", "4d", 0, 0.1885, 0.3333]], "relaxed_in": "r²SCAN", "starting_structure": "a calculated one from the Open Quantum Materials Database"}, "ground_state": {"method": "r²SCAN", "program": "dft", "energy_above_hull_meV_per_atom": 15, "magnetic_order": "none"}, "notes_on_the_results": {"notes": ["At Ir, a coarser mesh of k-points changes the gradient by 7%.", "By Löwdin's projections in the DFT code, Ir's d orbitals hold 8.25 electrons, and dxy + dx²−y² − (dxz + dyz)/2 − dz² is +0.04, with z along the axis of Vzz. These counts move charge from anions to cations, so they compare only between sites with like neighbours, and to about 0.03 electron. A positive imbalance makes Vzz more positive, but uneven p orbitals, which aren't counted, often outweigh it.", "The gradient at Ir is less sure than the known error says."]}, "run_times": {"this_property": ["r²SCAN single point with electric field gradients (8 atoms, 2,560 k-points): 1.7 min on 4 vCPUs (Intel Xeon).", "r²SCAN single point with electric field gradients on a coarser k-mesh as a check (8 atoms, 1,536 k-points): 44 s on 4 vCPUs (Intel Xeon).", "r²SCAN single point (8 atoms, 576 k-points): 31 s on 4 vCPUs (AMD EPYC).", "Together these used 12 vCPU-minutes."]}}